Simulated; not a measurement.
{"formula": "C12H16Cl3N8Rh", "space_group": "P-1", "property": "electric field gradients and quadrupole couplings", "method": {"name": "r²SCAN+rVV10", "program": "dft", "known_error": "In our tests on 74 crystals, 83 quadrupole couplings of various elements lay typically 10% from the measured ones, and within 25% four times in five, though small ones can be far off."}, "notes": ["The gradients are for atoms at rest. Vzz is the tensor's principal value of largest size. A coupling is the size of eQVzz/h, for the isotope's tabulated quadrupole moment Q (Stone, IAEA, INDC(NDS)-0833, 2021). A site's number counts its element's sites in the structure's order.", "Our tests had no ²H, and no ¹⁴N in a molecule. Where water or a CH₃, NH₃ or NH₄ group turns, a measured coupling is an average, and can be far smaller.", "The remaining notes are on the crystal's structure and ground state.", "In a crystal of molecules, the gap in r²SCAN+rVV10 was typically 35 to 45% narrower than by G₀W₀ in our tests."], "caution": "Some of these results are doubtful; see the notes after them.", "structure": {"cell": {"a": 7.828, "b": 8.283, "c": 14.426, "alpha": 101.93, "beta": 91.58, "gamma": 110.39}, "sites": [["Rh", "1a", 0, 0, 0], ["Rh", "1f", 0.5, 0, 0.5], ["C", "2i", 0.0138, 0.5017, 0.881], ["C", "2i", 0.0299, 0.3902, 0.5796], ["C", "2i", 0.0676, 0.1194, 0.7333], ["C", "2i", 0.0702, 0.5394, 0.3579], ["C", "2i", 0.0979, 0.0205, 0.2941], ["C", "2i", 0.095, 0.771, 0.4726], ["C", "2i", 0.145, 0.0834, 0.212], ["C", "2i", 0.1907, 0.575, 0.926], ["C", "2i", 0.2092, 0.7451, 0.9753], ["C", "2i", 0.3929, 0.7433, 0.7289], ["C", "2i", 0.4014, 0.9114, 0.773], ["C", "2i", 0.4313, 0.7529, 0.6359], ["N", "2i", 0.0162, 0.9872, 0.1393], ["N", "2i", 0.0536, 0.7733, 0.9607], ["N", "2i", 0.0636, 0.3757, 0.0976], ["N", "2i", 0.1115, 0.1359, 0.8262], ["N", "2i", 0.2441, 0.6547, 0.3739], ["N", "2i", 0.2611, 0.7976, 0.4433], ["N", "2i", 0.4406, 0.0105, 0.7081], ["N", "2i", 0.4599, 0.916, 0.624], ["H", "2i", 0.0317, 0.4174, 0.3043], ["H", "2i", 0.0645, 0.6271, 0.1633], ["H", "2i", 0.0752, 0.8687, 0.5289], ["H", "2i", 0.158, 0.2058, 0.6945], ["H", "2i", 0.1731, 0.4471, 0.5718], ["H", "2i", 0.1744, 0.0702, 0.3638], ["H", "2i", 0.1987, 0.3948, 0.1129], ["H", "2i", 0.2304, 0.2152, 0.8676], ["H", "2i", 0.2642, 0.1897, 0.2012], ["H", "2i", 0.295, 0.5172, 0.9236], ["H", "2i", 0.3257, 0.8481, 0.0189], ["H", "2i", 0.3511, 0.6448, 0.3365], ["H", "2i", 0.3699, 0.6312, 0.7603], ["H", "2i", 0.3848, 0.9684, 0.845], ["H", "2i", 0.4439, 0.6543, 0.5776], ["H", "2i", 0.4613, 0.1435, 0.7206], ["Cl", "2i", 0.3149, 0.1689, 0.0154], ["Cl", "2i", 0.3398, 0.1904, 0.5446], ["Cl", "2i", 0.4705, 0.5937, 0.2003]], "relaxed_in": "r²SCAN+rVV10", "starting_structure": "a measured one from the Crystallography Open Database"}, "values": {"sites": {"Rh1": {"Vzz_1e21_V_per_m2": 8.49, "asymmetry": 0.1}, "Rh2": {"Vzz_1e21_V_per_m2": 7.17, "asymmetry": 0.13}, "C1": {"Vzz_1e21_V_per_m2": -2.56, "asymmetry": 0.19}, "C2": {"Vzz_1e21_V_per_m2": 1.53, "asymmetry": 0.4}, "C3": {"Vzz_1e21_V_per_m2": -2.91, "asymmetry": 0.26}, "C4": {"Vzz_1e21_V_per_m2": -2.55, "asymmetry": 0.14}, "C5": {"Vzz_1e21_V_per_m2": 1.65, "asymmetry": 0.52}, "C6": {"Vzz_1e21_V_per_m2": -2.45, "asymmetry": 0.43}, "C7": {"Vzz_1e21_V_per_m2": -2.59, "asymmetry": 0.49}, "C8": {"Vzz_1e21_V_per_m2": 1.59, "asymmetry": 0.5}, "C9": {"Vzz_1e21_V_per_m2": -2.5, "asymmetry": 0.45}, "C10": {"Vzz_1e21_V_per_m2": 1.72, "asymmetry": 0.57}, "C11": {"Vzz_1e21_V_per_m2": -2.62, "asymmetry": 0.2}, "C12": {"Vzz_1e21_V_per_m2": -2.35, "asymmetry": 0.37}, "N1": {"Vzz_1e21_V_per_m2": 7.02, "asymmetry": 0.07, "isotope": "14N", "quadrupole_coupling_size_MHz": 3.47, "highest_NQR_line_MHz": 2.66}, "N2": {"Vzz_1e21_V_per_m2": 7.02, "asymmetry": 0.1, "isotope": "14N", "quadrupole_coupling_size_MHz": 3.47, "highest_NQR_line_MHz": 2.69}, "N3": {"Vzz_1e21_V_per_m2": 6.48, "asymmetry": 0.93, "isotope": "14N", "quadrupole_coupling_size_MHz": 3.2, "highest_NQR_line_MHz": 3.14}, "N4": {"Vzz_1e21_V_per_m2": 6.41, "asymmetry": 0.98, "isotope": "14N", "quadrupole_coupling_size_MHz": 3.17, "highest_NQR_line_MHz": 3.16}, "N5": {"Vzz_1e21_V_per_m2": 6.45, "asymmetry": 0.87, "isotope": "14N", "quadrupole_coupling_size_MHz": 3.19, "highest_NQR_line_MHz": 3.09}, "N6": {"Vzz_1e21_V_per_m2": 7.13, "asymmetry": 0.06, "isotope": "14N", "quadrupole_coupling_size_MHz": 3.52, "highest_NQR_line_MHz": 2.7}, "N7": {"Vzz_1e21_V_per_m2": 6.45, "asymmetry": 0.8, "isotope": "14N", "quadrupole_coupling_size_MHz": 3.19, "highest_NQR_line_MHz": 3.03}, "N8": {"Vzz_1e21_V_per_m2": 7.02, "asymmetry": 0.04, "isotope": "14N", "quadrupole_coupling_size_MHz": 3.47, "highest_NQR_line_MHz": 2.64}, "H1": {"Vzz_1e21_V_per_m2": 2.93, "asymmetry": 0.07, "isotope": "2H", "quadrupole_coupling_size_MHz": 0.203, "highest_NQR_line_MHz": 0.156}, "H2": {"Vzz_1e21_V_per_m2": 2.94, "asymmetry": 0.07, "isotope": "2H", "quadrupole_coupling_size_MHz": 0.203, "highest_NQR_line_MHz": 0.156}, "H3": {"Vzz_1e21_V_per_m2": 2.93, "asymmetry": 0.07, "isotope": "2H", "quadrupole_coupling_size_MHz": 0.202, "highest_NQR_line_MHz": 0.155}, "H4": {"Vzz_1e21_V_per_m2": 2.86, "asymmetry": 0.07, "isotope": "2H", "quadrupole_coupling_size_MHz": 0.198, "highest_NQR_line_MHz": 0.152}, "H5": {"Vzz_1e21_V_per_m2": 3.09, "asymmetry": 0.06, "isotope": "2H", "quadrupole_coupling_size_MHz": 0.213, "highest_NQR_line_MHz": 0.163}, "H6": {"Vzz_1e21_V_per_m2": 2.9, "asymmetry": 0.06, "isotope": "2H", "quadrupole_coupling_size_MHz": 0.2, "highest_NQR_line_MHz": 0.154}, "H7": {"Vzz_1e21_V_per_m2": 3.04, "asymmetry": 0.15, "isotope": "2H", "quadrupole_coupling_size_MHz": 0.21, "highest_NQR_line_MHz": 0.165}, "H8": {"Vzz_1e21_V_per_m2": 3.23, "asymmetry": 0.13, "isotope": "2H", "quadrupole_coupling_size_MHz": 0.223, "highest_NQR_line_MHz": 0.175}, "H9": {"Vzz_1e21_V_per_m2": 2.86, "asymmetry": 0.07, "isotope": "2H", "quadrupole_coupling_size_MHz": 0.198, "highest_NQR_line_MHz": 0.152}, "H10": {"Vzz_1e21_V_per_m2": 2.92, "asymmetry": 0.08, "isotope": "2H", "quadrupole_coupling_size_MHz": 0.202, "highest_NQR_line_MHz": 0.155}, "H11": {"Vzz_1e21_V_per_m2": 2.94, "asymmetry": 0.07, "isotope": "2H", "quadrupole_coupling_size_MHz": 0.203, "highest_NQR_line_MHz": 0.155}, "H12": {"Vzz_1e21_V_per_m2": 2.89, "asymmetry": 0.19, "isotope": "2H", "quadrupole_coupling_size_MHz": 0.2, "highest_NQR_line_MHz": 0.16}, "H13": {"Vzz_1e21_V_per_m2": 2.9, "asymmetry": 0.06, "isotope": "2H", "quadrupole_coupling_size_MHz": 0.2, "highest_NQR_line_MHz": 0.153}, "H14": {"Vzz_1e21_V_per_m2": 2.85, "asymmetry": 0.07, "isotope": "2H", "quadrupole_coupling_size_MHz": 0.197, "highest_NQR_line_MHz": 0.151}, "H15": {"Vzz_1e21_V_per_m2": 2.92, "asymmetry": 0.07, "isotope": "2H", "quadrupole_coupling_size_MHz": 0.202, "highest_NQR_line_MHz": 0.155}, "H16": {"Vzz_1e21_V_per_m2": 2.75, "asymmetry": 0.19, "isotope": "2H", "quadrupole_coupling_size_MHz": 0.19, "highest_NQR_line_MHz": 0.151}, "Cl1": {"Vzz_1e21_V_per_m2": 20.2, "asymmetry": 0.04, "Vzz_axis": "towards a neighbouring Rh", "isotope": "35Cl", "quadrupole_coupling_size_MHz": 39.9, "highest_NQR_line_MHz": 20.0}, "Cl2": {"Vzz_1e21_V_per_m2": 20.7, "asymmetry": 0.03, "Vzz_axis": "towards a neighbouring Rh", "isotope": "35Cl", "quadrupole_coupling_size_MHz": 40.9, "highest_NQR_line_MHz": 20.4}, "Cl3": {"Vzz_1e21_V_per_m2": -2.71, "asymmetry": 0.36, "Vzz_axis": "at 73° to the line to its nearest atom, an H", "isotope": "35Cl", "quadrupole_coupling_size_MHz": 5.36, "highest_NQR_line_MHz": 2.74}}}, "ground_state": {"method": "r²SCAN+rVV10", "program": "dft", "energy_above_hull_meV_per_atom": 250, "magnetic_order": "none"}, "notes_on_the_results": {"notes": ["By Löwdin's projections, Cl1's p orbital along the axis of Vzz holds 1.61 electrons, and the two across it 1.95 each on average; Cl2's p orbital along the axis of Vzz holds 1.61 electrons, and the two across it 1.96 each on average; Cl3's p orbital along the axis of Vzz holds 1.95 electrons, and the two across it 1.88 each on average. These counts move charge from anions to cations, so they compare only between sites with like neighbours, and to about 0.03 electron. In our tests such counts followed large changes of a gradient, but not always those of about 10%.", "Where the asymmetry is near 1, Vzz's sign and axis say little."]}, "run_times": {"this_property": ["r²SCAN+rVV10 single point with electric field gradients (80 atoms, 48 k-points): 70 s on 16 vCPUs (Intel Xeon).", "r²SCAN+rVV10 single point (80 atoms, 48 k-points): 99 s on 16 vCPUs (Intel Xeon).", "Together these used 45 vCPU-minutes."]}}